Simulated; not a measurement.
{"material": "amorphous Sb₃₄Ge₁₇Se₄₉", "family": "infrared chalcogenide glasses", "design": {"base": "Se", "second": "Sb", "second_percent": 34, "third": "Ge", "third_percent": 17, "fourth": null, "fourth_percent": 0}, "nominal_atomic_percent": {"Ge": 17.0, "Sb": 34.0, "Se": 49.0}, "method": "One cell of this glass, which learned potentials quenched from the melt and DFT then relaxed. One cell's values scatter about the glass's. The melts were cooled under a load, which was chosen to bring six trial glasses near their measured densities. So fast a quench leaves more disorder than a real glass has, and the composition may really crystallise or unmix. VASP then calculated the cells in r²SCAN+rVV10 at one k-point, without spin. A cell counts as relaxed if no force is over 0.15 eV/Å. A learned potential proposes how the ions follow a strain or a field, and directions in which it slides are pinned. That can leave one cell's modulus a fifth too high. The moduli are Voigt's averages, an upper bound. Neighbours are counted within 0.4 Å of the sum of their covalent radii but not across four-membered rings, and their means are over the atoms. The mean bond length averages each kind of bond's median. The formation energy is from the elements' crystals and molecules, whose runs had their own cutoff and k-meshes, with no correction. The electrons' responses are plain r²SCAN's. The spectrum is of independent electrons on a finer mesh, with the empty bands raised by HSE06's shift. Tauc's line is fitted where α is 100,000 to 400,000 per cm. The index is at 1550 nm, from that spectrum alone. The index leaves out the defects' absorption, below the Tauc gap or under 0.25 eV in r²SCAN. A nearly gapless cell's index can be a fifth from the others'.", "check_against_measurements": {"summary": "Against measurements on chalcogenide films and glasses, this method's mean error, and its root-mean-square error in a change, were: density 3% low and 4% (32 cases, and 1 with no value); Young's modulus 14% low and 20% (32 cases); index 7% high and 11% (18 cases); dielectric constant κ 4% high and 24% (8 cases, and 2 with no value); Tauc gap 22% low and 29% (27 cases). Over amorphous materials of all sorts, they were 1% high and 2% for 50 bond lengths, and 1% high and 13% for 53 coordination numbers. Between like materials the Tauc gap did no better than predicting no change. There were too few cases to judge dielectric constant κ. No formation energy or thermal conductivity was compared.", "properties": {"density": {"bar": "met", "least_change_taken_as_resolved": "10%"}, "Young's modulus": {"bar": "missed, with an error in a change of 20%, against a bar of 13% and 44% for predicting no change", "least_change_taken_as_resolved": "22%"}, "refractive index": {"bar": "missed, with an error in a change of 11%, against a bar of 3.5% and 22% for predicting no change", "least_change_taken_as_resolved": "13%"}, "mean bond length": {"bar": "missed, with an error in a change of 2.7% among films, against a bar of 2% and 22% for predicting no change", "least_change_taken_as_resolved": "4%"}, "mean coordination number": {"bar": "missed, with an error in a change of 13% (15% among films), against a bar of 10% and 69% for predicting no change", "least_change_taken_as_resolved": "17%"}}, "failed": {"Tauc gap, between like materials": "an error in a change of 29%, against a bar of 9% and 24% for predicting no change"}}, "atoms_in_the_cell": {"Ge": 17, "Sb": 34, "Se": 49}, "density_g_per_cm3": 5.159, "youngs_modulus_gpa": 23.02, "mean_coordination": 2.86, "mean_bond_length_angstrom": 2.631, "formation_energy_ev_per_atom": -0.109, "static_dielectric_constant": 26.986, "refractive_index": 4.045, "tauc_gap_ev": 0.717, "bulk_modulus_gpa": 18.939, "shear_modulus_gpa": 8.871, "electronic_dielectric_constant": 14.275, "hse06_gap_between_levels_at_gamma_ev": 0.895, "failures": [], "structure_from_the_learned_potential": {"cubic_cell_side_angstrom": 14.239, "positions_angstrom": {"Ge": [[5.105, 11.472, 7.512], [9.281, 14.171, 0.082], [11.182, 2.647, 0.642], [1.197, 7.996, 9.848], [1.981, 0.551, 13.453], [14.132, 1.332, 2.89], [12.836, 10.144, 12.818], [13.676, 5.12, 1.835], [13.407, 12.461, 7.6], [1.531, 1.398, 9.937], [0.97, 3.552, 3.184], [9.32, 1.031, 3.923], [7.378, 9.42, 5.41], [2.799, 3.491, 1.446], [10.308, 3.41, 4.263], [1.074, 14.035, 1.391], [9.639, 4.337, 10.715]], "Sb": [[5.384, 8.111, 9.06], [4.456, 0.657, 8.334], [2.993, 9.792, 8.043], [12.01, 9.398, 9.132], [6.051, 6.371, 6.868], [2.517, 4.805, 8.021], [0.431, 7.255, 0.443], [12.433, 5.087, 7.306], [14.066, 6.473, 11.81], [2.84, 11.41, 10.517], [2.687, 0.145, 5.032], [6.764, 1.351, 5.18], [7.53, 7.22, 10.866], [12.281, 8.948, 3.147], [9.435, 12.61, 7.172], [5.813, 4.843, 10.884], [9.792, 11.008, 10.311], [10.99, 5.306, 2.426], [5.643, 12.761, 5.125], [2.576, 3.026, 5.359], [13.001, 3.747, 11.771], [10.002, 7.033, 4.599], [8.441, 2.307, 7.319], [1.277, 10.618, 4.07], [12.963, 11.786, 3.315], [9.038, 6.94, 0.747], [5.62, 0.779, 13.275], [5.768, 5.329, 0.209], [6.057, 0.356, 1.871], [5.239, 3.767, 4.648], [9.371, 0.795, 10.774], [3.608, 8.415, 13.064], [8.2, 10.739, 0.336], [5.352, 9.089, 2.226]], "Se": [[10.876, 2.662, 9.558], [3.413, 5.82, 1.327], [0.361, 0.341, 11.73], [9.724, 12.453, 1.615], [3.151, 13.605, 2.532], [7.623, 13.298, 12.766], [3.048, 9.582, 1.132], [7.732, 3.315, 11.727], [3.597, 6.403, 6.091], [3.795, 2.013, 10.451], [12.265, 8.406, 0.55], [6.344, 7.795, 13.753], [6.021, 11.493, 1.553], [1.901, 14.086, 8.176], [8.963, 9.079, 2.247], [0.475, 8.153, 3.594], [7.066, 10.08, 7.854], [11.872, 7.416, 6.283], [11.499, 11.131, 6.469], [14.139, 12.027, 0.934], [10.445, 0.647, 6.328], [1.414, 9.455, 11.945], [11.226, 0.714, 13.205], [0.109, 0.144, 4.971], [9.01, 4.863, 5.697], [3.747, 13.237, 13.099], [13.709, 11.202, 9.786], [13.634, 3.274, 0.193], [10.777, 4.897, 12.704], [7.501, 0.461, 8.851], [11.018, 13.262, 9.685], [0.554, 6.175, 6.997], [4.896, 10.234, 11.721], [11.825, 1.03, 2.527], [5.197, 12.727, 9.619], [2.872, 2.804, 13.377], [5.099, 2.861, 2.106], [9.222, 6.045, 9.166], [7.437, 5.481, 2.199], [12.552, 3.463, 5.269], [0.354, 3.282, 9.252], [11.966, 8.064, 11.539], [0.77, 10.64, 6.652], [8.103, 11.85, 4.809], [5.928, 4.15, 8.301], [8.317, 1.811, 1.183], [4.94, 9.701, 4.82], [10.598, 11.184, 12.724], [3.19, 6.493, 10.146]]}}, "structure_relaxed_by_dft": {"cubic_cell_side_angstrom": 14.383, "positions_angstrom": {"Ge": [[5.27, 11.404, 7.747], [9.294, 0.003, 0.027], [11.27, 2.752, 0.554], [1.173, 8.074, 9.91], [2.06, 0.51, 13.603], [0.061, 1.551, 2.877], [13.048, 10.394, 12.93], [13.787, 5.122, 1.72], [13.627, 12.494, 7.448], [1.573, 1.376, 10.053], [1.173, 3.796, 3.282], [9.697, 1.025, 3.987], [7.447, 9.454, 5.531], [3.017, 3.489, 1.501], [10.589, 3.473, 4.37], [1.124, 14.266, 1.414], [9.345, 4.376, 10.779]], "Sb": [[5.196, 7.927, 9.216], [4.494, 0.468, 8.438], [3.06, 9.789, 8.135], [12.108, 9.627, 9.166], [6.096, 6.303, 6.973], [2.528, 4.635, 7.926], [0.367, 7.352, 0.436], [12.608, 5.205, 7.326], [14.1, 6.64, 11.867], [2.911, 11.48, 10.624], [2.673, 14.352, 5.092], [7.027, 1.094, 5.05], [7.322, 7.377, 11.134], [12.419, 8.994, 3.117], [9.574, 12.714, 7.228], [5.584, 5.083, 11.623], [9.903, 11.24, 10.476], [11.184, 5.524, 2.598], [5.653, 12.625, 5.29], [2.837, 2.866, 5.372], [12.782, 4.006, 11.726], [9.875, 7.023, 4.795], [8.406, 2.249, 7.303], [1.284, 10.72, 4.021], [13.071, 11.885, 3.334], [9.099, 6.951, 1.13], [5.657, 0.772, 13.287], [6.044, 5.526, 0.174], [6.124, 0.548, 1.784], [5.598, 3.577, 5.002], [9.386, 0.807, 10.826], [3.598, 8.514, 13.197], [8.318, 10.847, 0.453], [5.282, 9.068, 2.214]], "Se": [[10.679, 2.8, 9.561], [3.572, 5.814, 1.08], [0.397, 0.396, 11.893], [9.687, 12.739, 1.668], [3.228, 13.808, 2.548], [7.68, 13.403, 12.886], [3.049, 9.78, 1.05], [7.455, 3.219, 11.621], [3.684, 6.339, 6.07], [3.863, 2.028, 10.415], [12.452, 8.645, 0.483], [6.347, 8.119, 14.163], [6.19, 11.465, 1.83], [1.921, 14.064, 8.386], [9.395, 9.299, 2.337], [0.555, 8.232, 3.464], [7.201, 9.998, 8.027], [11.991, 7.513, 6.334], [11.589, 11.184, 6.496], [14.259, 12.264, 0.983], [10.619, 0.596, 6.376], [1.41, 9.557, 12.012], [11.247, 0.754, 13.297], [0.112, 0.17, 4.876], [9.4, 4.795, 6.058], [3.816, 13.3, 13.253], [13.841, 11.446, 9.754], [13.64, 3.457, 14.228], [10.563, 5.061, 12.696], [7.534, 0.363, 8.861], [11.15, 13.457, 9.814], [0.629, 6.214, 7.098], [4.946, 10.291, 11.859], [12.136, 1.232, 2.428], [5.316, 12.749, 9.815], [2.981, 2.732, 13.556], [5.324, 3.009, 2.151], [8.856, 6.189, 9.34], [7.627, 6.001, 2.976], [12.854, 3.577, 5.287], [0.369, 3.207, 9.314], [12.104, 8.326, 11.616], [0.789, 10.6, 6.604], [8.166, 11.92, 4.944], [5.923, 3.829, 7.827], [8.343, 1.909, 1.07], [5.015, 9.902, 5.003], [10.728, 11.334, 12.89], [3.121, 6.503, 10.245]]}}, "run_times": ["melt and quench on a learned NEP in LAMMPS, and an anneal on PET-MAD-S 1.6, 6 runs (100 atoms): 995 to 1,332 s each on 4 vCPUs (AMD EPYC).", "r²SCAN+rVV10 relaxation in VASP, 6 runs (100 atoms): 365 to 1,662 s each on 16 vCPUs (AMD EPYC, Intel Xeon).", "r²SCAN response to a field in VASP, 3 runs (100 atoms): 1,494 to 2,938 s each on 16 vCPUs (AMD EPYC, Intel Xeon).", "r²SCAN+rVV10 force constants in VASP, 3 runs (100 atoms): 497 to 798 s each on 16 vCPUs (AMD EPYC, Intel Xeon).", "r²SCAN+rVV10 elastic constants in VASP, 6 runs (100 atoms): 607 to 1,235 s each on 16 vCPUs (AMD EPYC, Intel Xeon).", "HSE06 levels in VASP, 4 runs (100 atoms): 159 to 224 s each on 16 vCPUs (AMD EPYC, Intel Xeon).", "r²SCAN optical spectrum in VASP, 4 runs (100 atoms): 374 to 752 s each on 16 vCPUs (AMD EPYC, Intel Xeon).", "r²SCAN response to a field in VASP, with no result: 6,888 s on 16 vCPUs (Intel Xeon)."]}